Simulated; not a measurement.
{"formula": "MgAu3Al2", "space_group": "P4/mmm", "property": "electric field gradients and quadrupole couplings", "method": {"name": "r²SCAN", "program": "dft", "known_error": "In our tests on 74 crystals, 83 quadrupole couplings of various elements lay typically 10% from the measured ones, and within 25% four times in five, though small ones can be far off."}, "notes": ["Spin–orbit coupling is left out, which can move the gradients at and beside Au. In our tests it moved some heavy elements' by next to nothing, and Bi's in Bi₂Se₃ by over half."], "caution": "Some of these results are doubtful; see the notes after them.", "structure": {"cell": {"a": 3.216, "c": 9.607}, "sites": [["Mg", "1a", 0, 0, 0], ["Au", "1d", 0.5, 0.5, 0.5], ["Au", "2h", 0.5, 0.5, 0.1818], ["Al", "2g", 0, 0, 0.335]], "relaxed_in": "r²SCAN", "starting_structure": "a calculated one from the Alexandria database"}, "values": {"sites": null}, "ground_state": {"method": "r²SCAN", "program": "dft", "energy_above_hull_meV_per_atom": 96, "magnetic_order": "none"}, "notes_on_the_results": {"notes": ["The gradients are for atoms at rest. Vzz is the tensor's principal value of largest size, in 10²¹ V/m², and η its asymmetry. C_Q is the size of eQVzz/h, for ¹⁹⁷Au, which has spin 3/2 and Q = +547 mb (Stone, IAEA, INDC(NDS)-0833, 2021). A site's number counts its element's sites in the structure's order. None is given as a value, since a gradient at Au didn't settle.", "At Au1, Vzz = −6.45 along c (towards a neighbouring Au) and η = 0, so ¹⁹⁷Au has C_Q = 85.3 MHz and its NQR line at 42.6 MHz.", "The gradient at Au2 didn't settle, since its Vzz of about +0.13 changes by 0.05 on a coarser mesh of k-points.", "By Löwdin's projections, Au1's d orbitals hold 9.60 electrons, and dxy + dx²−y² − (dxz + dyz)/2 − dz² is −0.01, with z along the axis of Vzz. These counts move charge from anions to cations, so they compare only between sites with like neighbours, and to about 0.03 electron. A positive imbalance makes Vzz more positive, but uneven p orbitals, which aren't counted, often outweigh it.", "Vzz at other sites: Mg +0.17, Al −0.23.", "At another element's site that isn't called unsure, a coarser mesh of k-points may change the gradient by up to a quarter, or by 0.04 × 10²¹ V/m² where it is small.", "The remaining notes are on the crystal's structure and ground state.", "Another structure of this formula, one built by analogy with a form of SrAu₃Al₂, in space group Pnma, lies 11 meV per atom below the crystal."]}, "run_times": {"this_property": ["r²SCAN single point with electric field gradients (6 atoms, 3,888 k-points, 800 eV cutoff): 21 s on 16 vCPUs (AMD EPYC).", "r²SCAN single point with electric field gradients (6 atoms, 1,960 k-points, 800 eV cutoff): 30 s on 4 vCPUs (AMD EPYC).", "r²SCAN single point (6 atoms, 864 k-points): 10 s on 4 vCPUs (AMD EPYC).", "Together these used 8.3 vCPU-minutes."]}}